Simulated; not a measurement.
{"formula": "Ba4CaCu2Cr4F28", "space_group": "C2", "property": "orbital make-up of the electronic states", "method": {"name": "r²SCAN+U (U = 3 eV on Cu and 1 eV on Cr), with Löwdin's projections of the states", "program": "our DFT code", "known_error": "In our tests on eleven compounds of Cr to Ni, VASP's U, which acts on other orbitals than our DFT code's, gave the d states 1 to 9 points more of the valence edge, in one made the lowest empty state another band's, and moved the d states' centre up by up to 0.4 eV and the anion's p down by up to 0.6 in the five where those were compared, while another choice of orbitals often changes a share by 10 to 60% of itself."}, "notes": ["Our DFT code projects the states on free atoms' orbitals, made orthogonal by Löwdin's method, and our own script averages over energy, so counts and shares are approximate.", "A shell's centre is the mean energy of the middle 80% of its filled states, over all its element's atoms, and its marks are the means around their 10% and 90% points. Its count includes its share of the bonds, so a formally empty shell has one too.", "What a shell has below the lowest energy that is counted, as in the 2s bands of N, O and F, is left out, so its count can be short.", "Energies are from the valence-band top, and states are counted down to −12 eV, or −17 for Ba 5p. A shell may have gaps between its marks, so its centre is a mean and needn't be a level. Weight in a distant band can pull a mark far out, and the centre too.", "The U lowers the filled states of the shell that it acts on and raises the empty ones, so these figures depend on its size.", "The shares of the highest filled and the lowest empty state are means over any states that are degenerate with them. Those within 0.3 eV can differ, since a flatter band nearby can outweigh that state.", "The rest of the states lies in shells that aren't named, such as most elements' outer s, or in no orbital, as between the atoms. Most metals' empty p shells aren't projected on, so their neighbours' counts and shares take in part of that weight.", "The empty d shells of Ba and Ca are projected on for the shares, and not for the counts.", "The d shells of Ba and Ca are wide enough to take in part of the neighbours' states, so their weight in the filled states can be too high.", "These states are calculated without spin–orbit coupling, which would split Ba 5p.", "The remaining notes are on the crystal's structure and ground state.", "In our tests on five chlorides and bromides, the gap in r²SCAN with a U was up to 1.5 eV too narrow. We have tested no fluoride, whose gap may be several eV too narrow.", "r²SCAN+U can choose the wrong magnetic order, or give one to a crystal that really has none."], "caution": "The crystal's structure or ground state is in some doubt; see the notes after the results.", "values": {"filled_shells": {"Ba 5p": {"electrons_per_atom": 6.0, "centre_eV": -10.45, "lower_mark_eV": -10.6, "upper_mark_eV": -9.4}, "Cu 3d": {"electrons_per_atom": 9.1, "centre_eV": -3.21, "lower_mark_eV": -5.6, "upper_mark_eV": -1.3}, "Cr 3d": {"electrons_per_atom": 3.8, "centre_eV": -3.09, "lower_mark_eV": -5.8, "upper_mark_eV": -0.1}, "F 2p": {"electrons_per_atom": 5.7, "centre_eV": -3.66, "lower_mark_eV": -5.4, "upper_mark_eV": -2.0}}, "shares_within_0.3_eV_of_the_valence_band_top_percent": {"Cr 3d": 69, "F 2p": 26, "Cu 3d": 1, "Ba 5d": 1, "the rest": 3}, "shares_within_0.3_eV_of_the_conduction_band_bottom_percent": {"Cr 3d": 68, "F 2p": 27, "Ba 5d": 1, "Cu 3d": 1, "the rest": 4}, "shares_of_the_highest_filled_state_percent": {"Cr 3d": 66, "F 2p": 29, "Cu 3d": 2, "Ba 5d": 1, "the rest": 3}, "shares_of_the_lowest_empty_state_percent": {"Cr 3d": 68, "F 2p": 26, "Ba 5d": 1, "Cu 3d": 1, "the rest": 4}, "other_spins_edge_below_the_valence_band_top_eV": 1.18, "other_spins_edge_above_the_conduction_band_bottom_eV": 1.51, "top_and_bottom_have_opposite_spins": false}, "structure": {"cell": {"a": 13.876, "b": 5.28, "c": 14.799, "beta": 91.52}, "sites": [["Ba", "4c", 0.1788, 0, 0.372], ["Ba", "4c", 0.1882, 0.12, 0.8717], ["Ca", "2a", 0, 0.6284, 0], ["Cu", "4c", 0.0059, 0.557, 0.2512], ["Cr", "4c", 0.1249, 0.0354, 0.6295], ["Cr", "4c", 0.1222, 0.0703, 0.1237], ["F", "4c", -0.007, 0.1139, 0.4073], ["F", "4c", 0.0074, 0.9834, 0.9069], ["F", "4c", 0.0522, 0.4937, 0.8628], ["F", "4c", 0.0649, 0.6137, 0.3614], ["F", "4c", 0.0777, 0.8626, 0.7318], ["F", "4c", 0.0864, 0.2516, 0.2308], ["F", "4c", 0.1227, 0.3507, 0.042], ["F", "4c", 0.1393, 0.7564, 0.5651], ["F", "4c", 0.1319, 0.3252, 0.7009], ["F", "4c", 0.1349, 0.779, 0.1997], ["F", "4c", 0.1598, 0.8557, 0.0256], ["F", "4c", 0.1816, 0.2165, 0.5366], ["F", "4c", 0.2467, 0.6329, 0.8464], ["F", "4c", 0.2458, 0.9811, 0.6798]], "relaxed_in": "r²SCAN+U (U = 3 eV on Cu and 1 eV on Cr)", "starting_structure": "a calculated one from the Materials Project"}, "ground_state": {"method": "r²SCAN+U", "program": "our DFT code", "energy_above_hull_meV_per_atom": 24, "magnetic_order": "ferrimagnetic", "kind_of_order_is_decided_in_this_method": false}, "notes_on_the_results": {"notes": ["The highest energy at which Ba 5p holds most of the states is −10.27 eV, and the next band begins 3.75 eV above that.", "The remaining notes are on the crystal's structure and ground state.", "The crystal's relaxation moved far from the starting structure.", "The magnetic order is undecided, since the lowest states are too close to rank with confidence.", "The electrons with a U may settle in several states, and this is the lowest that a search found in this cell."]}, "run_times": {"this_property": ["Our DFT code, r²SCAN+U single point with density of states, 2 runs (39 atoms, 108 k-points, 484-point k-mesh for the density of states, spin-polarised): 14 to 16 min each on 16 vCPUs (AMD EPYC).", "Of these, the runs added for the analysis of the shells (methods run: r²SCAN+U) used 4.2 vCPU-hours.", "Of these, the runs added for the analysis of the band edges (methods run: r²SCAN+U) used 3.8 vCPU-hours.", "A calculation may also rest on runs that weren't added for it."]}}